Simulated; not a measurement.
{"formula": "C6H16Cl4N4Pt", "space_group": "P2_1/c", "property": "band gap", "method": {"name": "HSE06, without phonons or spin–orbit coupling, but for the values that name the coupling", "program": "dft", "known_error": ""}, "notes": ["If this gap lies between the filled and the empty d levels of Pt, excitations within that shell can absorb light far below it.", "The change that spin–orbit coupling makes to the gap is from HSE06 made self-consistent with it."], "structure": {"cell": {"a": 6.275, "b": 11.597, "c": 9.162, "beta": 95.68}, "sites": [["N", "4e", 0.0368, 0.2157, 0.6127], ["N", "4e", 0.217, 0.1307, 0.0189], ["H", "4e", 0.047, 0.1371, 0.6606], ["H", "4e", 0.0935, 0.7357, 0.3745], ["H", "4e", 0.2787, 0.0776, 0.3825], ["H", "4e", 0.3615, 0.1076, 0.987], ["H", "4e", 0.4016, 0.1228, 0.6488], ["H", "4e", 0.4275, 0.1974, 0.3294], ["H", "4e", 0.4384, 0.5795, 0.0831], ["H", "4e", 0.4547, 0.7424, 0.9089], ["Pt", "2a", 0, 0, 0], ["C", "4e", 0.2094, 0.2369, 0.0657], ["C", "4e", 0.4045, 0.1884, 0.5635], ["C", "4e", 0.4174, 0.1321, 0.414], ["Cl", "4e", 0.1402, 0.5435, 0.2798], ["Cl", "4e", 0.2615, 0.6154, 0.6254]], "relaxed_in": "r²SCAN+rVV10", "starting_structure": "a measured one from the Crystallography Open Database"}, "values": {"band_gap_eV": 3.14, "gap_type": "direct", "valence_top_at": "Γ", "conduction_bottom_at": "Γ", "least_direct_gap_eV": 3.14, "band_gap_with_spin_orbit_eV": 3.18, "least_direct_gap_with_spin_orbit_eV": 3.18}, "ground_state": {"method": "r²SCAN+rVV10", "program": "dft", "energy_above_hull_meV_per_atom": 189, "band_gap_eV": 2.05, "band_gap_with_spin_orbit_eV": 2.07, "magnetic_order": "none"}, "run_times": {"this_property": ["HSE06 single point with band energies (62 atoms, 12 k-points, bands at 4 k-points): 39 s on 32 vCPUs (Intel Xeon).", "HSE06 single point (62 atoms, 6 k-points): 11 s on 16 vCPUs (AMD EPYC).", "HSE06+SOC single point (62 atoms, 6 k-points): 97 s on 16 vCPUs (AMD EPYC).", "Together these used 50 vCPU-minutes."]}}